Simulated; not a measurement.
{"formula": "Ca6SnO8", "space_group": "Fm-3m", "property": "point defect", "of": {"defect": "Tb on Ca's site"}, "method": {"name": "r²SCAN supercell at one k-point, searched from several starting structures in PBEsol, corrected for its size, and set against HSE06's band edges, with the 4f electrons of Tb held in the core, as many as Tb³⁺ has", "program": "VASP 6.6.1, with our DFT code for the band edges and the permittivity, and pydefect 0.10.1 for the correction", "known_error": "This sort of defect wasn't checked systematically, but donors' levels deeper than 0.1 eV were 0.4 eV from measured ones on average, and anion vacancies' 0.6 eV; any level at which the 4f shell of Tb gains or loses an electron is missing, and so is any charge that needs one; formation energies were 0.5 eV off for Schottky and Frenkel pairs, nearly all in halides, and a like calculation of neutral oxygen vacancies was 0.8 eV off."}, "notes": ["Charges from +1 to −1 were calculated, in a supercell of 60 atoms whose images lie 9.5 Å apart. There, at one mean-value k-point, away from Γ, VASP relaxed eleven defect structures with PBEsol, and then, with r²SCAN, the best at each charge that the defect held. A relaxation stops, often at its first step in the second functional, once it is predicted to gain under 4 meV more in the first or 8 meV in the second, and that gain is counted. One that runs out of steps may have up to 50 meV left. The size correction (after Kumagai and Oba) uses a static permittivity of 11.1.", "The 4f electrons of Tb are held in the core, so any band edge, level or trapping that they would bring is left out.", "This Tb has its usual valence at a charge of +1, so at −1 the last electrons may be trapped on the host's atoms beside it. Only the nearest neighbours are listed, so longer bonds may be left out. HSE06 often makes so wide a gap too narrow, by a few tenths of an eV or, in the widest, by over 2 eV, so levels may lie further from one edge or both than is given, and one just inside the true gap may be missed. The edges' error also passes into the formation energies of charged states, and of those with a shallow or localised carrier.", "The remaining notes are on the crystal's structure and ground state.", "The gap in r²SCAN is typically 20 to 30% too narrow, by our tests."], "caution": "Some of these results are doubtful; see the notes after them.", "values": {"host_band_gap_eV": 4.9, "stable_charges": [1], "further_charges_may_be_stable": true, "transition_levels": [], "formation_energy_with_fermi_level_at_valence_band_top_eV": {"+1": -2.8}, "formation_energy_with_fermi_level_in_mid_gap_eV": -0.35, "growth_for_these_energies": {"favours_the_defect": "most", "chemical_potentials_from_elements_at_0_K_eV": {"Tb": -4.99, "Ca": -3.31}, "in_equilibrium_with": ["the phases into which the crystal would decompose, in its place", "elemental Sn", "solid CaO from the Materials Project", "solid Ca₂SnO₄ from the Materials Project", "solid Tb₂O₃ from the Materials Project"]}}, "structure": {"cell": {"a": 9.521}, "sites": [["Ca", "24d", 0, 0.25, 0.25], ["Sn", "4a", 0, 0, 0], ["O", "8c", 0.25, 0.25, 0.25], ["O", "24e", 0.2208, 0, 0]], "relaxed_in": "r²SCAN", "starting_structure": "a calculated one, made by putting other elements into a structure from the Materials Project or the Crystallography Open Database and relaxing it with the learned potential PET-OMat"}, "ground_state": {"method": "r²SCAN", "program": "our DFT code", "energy_above_hull_meV_per_atom": 14, "magnetic_order": "none"}, "notes_on_the_results": {"notes": ["Aligned by the mean electrostatic potential, HSE06's valence-band top lies 0.73 eV below r²SCAN's, and its conduction-band bottom 0.29 eV above r²SCAN's, whose gap is 3.89 eV with the supercell's settings. These values leave out spin–orbit coupling, which hardly changes the ground state's gap. Unless it is said below, a deep level stays put while those edges move, so its depth changes by that edge's shift.", "At a charge of +1, it has 6 O at 2.32 Å, where Ca had 6 O at 2.39 Å. At a charge of −1, it has 6 O at 2.24 to 2.39 Å, where Ca had 6 O at 2.39 Å.", "The competing phases have Tb only as trivalent, so a real phase with another valence could raise the defect's least cost. These energies put the crystal 14 meV per atom above its competing phases of other formulas, which is within the functional's error, so it is taken as level with them, which narrows the chemical potentials' range or fixes them.", "At a charge of −1, but for the move of the conduction-band bottom to HSE06's, electrons are bound hardly more deeply than in the perfect crystal, if at all, and may lie on the host. So that charge isn't counted. Whether a charge more negative than +1 is stable isn't known, since that turns on an energy that this method can't give.", "These numbers aren't settled, and are only for information. With the Fermi level at the valence-band top, the formation energy came out at 6.73 eV at a charge of −1. Counted from the valence-band top, the runs put the level (+1/−1) at 4.77 eV.", "O₂ is taken as no richer than at 1000 K and 1 bar, and all else is at 0 K. With the Fermi level less than 2.80 eV above the valence-band top its energy is below zero, so it would form until it had pushed the Fermi level back."]}, "run_times": {"this_property": ["Our DFT code, r²SCAN single point (15 atoms, 4×4×4 k-mesh): 5 s on 4 vCPUs (Intel Xeon).", "Our DFT code, HSE06 single point with band energies (15 atoms, 3×3×3 k-mesh, bands at 1 k-point): 18 s on 16 vCPUs (AMD EPYC).", "Our DFT code, r²SCAN single point with band energies (15 atoms, 5×5×5 k-mesh, bands at 4 k-points): 10 s on 4 vCPUs (AMD EPYC).", "Our DFT code, r²SCAN DFPT Γ-point phonons, permittivity and Born charges with their ground state (15 atoms, 4×4×4 k-mesh, further k-points of its own for the field's response): 35 s on 16 vCPUs (Intel Xeon).", "pydefect, finite-size charge corrections, 11 runs: 2 to 4 s each on 4 vCPUs (AMD EPYC), summing to 33 s.", "Its runs, timed or not, include those on the perfect crystal, and any on an element, but not those behind its hull of competing phases."]}}